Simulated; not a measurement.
{"formula": "Y4C3", "space_group": "I-43d", "property": "electric field gradients and quadrupole couplings", "method": {"name": "r²SCAN", "program": "dft", "known_error": "In our tests on 74 crystals, 83 quadrupole couplings of various elements lay typically 10% from the measured ones, and within 25% four times in five, though small ones can be far off."}, "notes": ["The gradients are for atoms at rest. Vzz is the tensor's principal value of largest size.", "The remaining notes are on the crystal's structure and ground state.", "In an intermetallic compound, boride, carbide or silicide of a transition metal, the gap in r²SCAN can be too wide as well as too narrow."], "values": {"sites": {"Y": {"Vzz_1e21_V_per_m2": 4.21, "asymmetry": 0.0}, "C": {"Vzz_1e21_V_per_m2": 2.36, "asymmetry": 0.0, "Vzz_axis": "along ⟨100⟩"}}}, "structure": {"cell": {"a": 7.879}, "sites": [["Y", "16c", 0.0447, 0.0447, 0.0447], ["C", "12a", 0.375, 0, 0.25]], "relaxed_in": "r²SCAN", "starting_structure": "a calculated one from the Alexandria database"}, "ground_state": {"method": "r²SCAN", "program": "dft", "energy_above_hull_meV_per_atom": 52, "magnetic_order": "none"}, "notes_on_the_results": {"notes": ["Among the atoms of C, Vzz lies along 3 different directions.", "By Löwdin's projections, C's p orbital along the axis of Vzz holds 1.08 electrons, and the two across it 1.21 each on average. These counts move charge from anions to cations, so they compare only between sites with like neighbours, and to about 0.03 electron. In our tests an imbalance of under 0.2 electron followed the gradient poorly."]}, "run_times": {"this_property": ["r²SCAN single point with electric field gradients (14 atoms, 6×6×6 k-mesh): 6 s on 4 vCPUs (AMD EPYC).", "r²SCAN single point (14 atoms, 6×6×6 k-mesh): 8 s on 4 vCPUs (AMD EPYC).", "Together these used 56 vCPU-seconds."]}}